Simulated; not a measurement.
{"material": "amorphous Hf₅₃La₂₆Al₁₄Lu₇ oxide", "family": "amorphous high-κ oxides", "design": {"base": "Hf", "second": "Lu", "second_percent": 7, "third": "Al", "third_percent": 14, "fourth": "La", "fourth_percent": 26, "nitrogen": 0}, "nominal_atomic_percent": {"Al": 5.06, "Hf": 19.17, "La": 9.4, "Lu": 2.53, "O": 63.83}, "method": "The learned potential PET-MAD-S 1.6 cooled 6 melts of about 100 atoms (starting temperature 4000 to 4400 K) at 89 to 98 K/ps, with its pressure corrected to DFT's, to 45% of their starting temperature, and then to 300 K in a few ps. r²SCAN+rVV10 then relaxed each glass's atoms and volume at 0 K. Springs kept the hot anions from pairing. So fast a quench leaves more disorder than a real glass has, and the composition may really crystallise or unmix. VASP then calculated the cells in r²SCAN+rVV10 at one k-point, without spin. A cell counts as relaxed if no force is over 0.15 eV/Å. A learned potential proposes how the ions follow a strain or a field, and directions in which it slides are pinned. That can leave one cell's modulus a fifth too high. The moduli are Voigt's averages, an upper bound. Neighbours are counted within 1.32 times the cation's usual distance to its three nearest anions, and their means are over the cations. The mean bond length averages each kind of bond's median. The formation energy is from the elements' crystals and molecules, whose runs had their own cutoff and k-meshes, with no correction. The electrons' responses are plain r²SCAN's. The spectrum is of independent electrons on a finer mesh, with the empty bands raised by HSE06's shift. Tauc's line is fitted where α is 30,000 to 200,000 per cm, and no gap is given where it ends well below the cells' lowest transitions. The index is at 633 nm, from ε∞ in a finite field, with that spectrum's dispersion.", "check_against_measurements": {"summary": "Against measurements on dense films and bulk glasses of oxides and oxynitrides, this method's mean error, and its root-mean-square error in a change, were: density 1% low and 5% (45 cases); Young's modulus 18% low and 21% (29 cases); index 1% high and 3% (34 cases); dielectric constant κ 3% low and 37% (76 cases); Tauc gap 13% low and 23% (31 cases, and 1 with no value). Over amorphous materials of all sorts, they were 1% high and 2% for 50 bond lengths, and 1% high and 13% for 53 coordination numbers. No formation energy or thermal conductivity was compared.", "properties": {"density": {"bar": "met", "least_change_taken_as_resolved": "12%"}, "Young's modulus": {"bar": "missed, with an error in a change of 21% (23% among films), against a bar of 11% and 64% for predicting no change", "least_change_taken_as_resolved": "26%"}, "refractive index": {"bar": "missed, with an error in a change of 4.1% among films, against a bar of 3.5% and 19% for predicting no change", "least_change_taken_as_resolved": "7%"}, "dielectric constant κ": {"bar": "missed, with an error in a change of 37% (45% among films), against a bar of 15% and 90% for predicting no change", "least_change_taken_as_resolved": "57%"}, "Tauc gap": {"bar": "missed, with an error in a change of 23%, against a bar of 9% and 39% for predicting no change", "least_change_taken_as_resolved": "26%"}, "mean bond length": {"bar": "missed, with an error in a change of 2.7% among films, against a bar of 2% and 22% for predicting no change", "least_change_taken_as_resolved": "4%"}, "mean coordination number": {"bar": "missed, with an error in a change of 13% (15% among films), against a bar of 10% and 69% for predicting no change", "least_change_taken_as_resolved": "17%"}}}, "density_g_per_cm3": {"mean": 7.779, "standard_error": 0.06, "cells": 6}, "youngs_modulus_gpa": {"mean": 118.596, "standard_error": 4.831, "cells": 6}, "refractive_index": {"mean": 2.016, "standard_error": 0.011, "cells": 4}, "static_dielectric_constant": {"mean": 17.725, "standard_error": 0.803, "cells": 4}, "tauc_gap_ev": {"mean": 5.599, "standard_error": 0.053, "cells": 4}, "mean_coordination": {"mean": 6.204, "standard_error": 0.062, "cells": 6}, "mean_bond_length_angstrom": {"mean": 2.205, "standard_error": 0.007, "cells": 6}, "formation_energy_ev_per_atom": {"mean": -3.693, "standard_error": 0.01, "cells": 6}, "reuss_lower_bound_on_youngs_modulus_gpa": 109.353, "neighbours": {"Al": {"O": {"number": 4.467, "median_distance_angstrom": 1.793}}, "Hf": {"O": {"number": 5.982, "median_distance_angstrom": 2.083}}, "La": {"O": {"number": 7.439, "median_distance_angstrom": 2.517}}, "Lu": {"O": {"number": 6.667, "median_distance_angstrom": 2.272}}, "O": {"Al": {"number": 0.352, "median_distance_angstrom": 1.793}, "Hf": {"number": 1.79, "median_distance_angstrom": 2.083}, "La": {"number": 1.113, "median_distance_angstrom": 2.517}, "Lu": {"number": 0.262, "median_distance_angstrom": 2.272}}}, "spectrum": {"note": "Near and below the gap it includes the defect states that so fast a quench leaves.", "photon_energy_ev": [4.6, 5.1, 5.6, 6.1, 6.6, 7.1, 7.6, 8.1, 8.6], "epsilon_2": [0.0, 0.001, 0.027, 0.368, 1.374, 2.865, 4.028, 4.545, 4.877]}, "notes_on_the_results": {"remarks": ["HSE06's highest filled and lowest empty levels at Γ, which may be a defect's, lie 5.26, 5.64, 5.10, 5.63 eV apart in the cells. It puts the six levels on each side of the gap 1.15 eV further apart, on average, than r²SCAN does.", "Tauc's line is fitted to the cells' mean r²SCAN spectrum of independent electrons, raised by that much, where α is 30,000 to 200,000 cm⁻¹. α first reaches 10,000 cm⁻¹ at 5.80 eV and 100,000 cm⁻¹ at 6.40 eV.", "The cells' own indices are 2.046, 2.010, 1.991, 2.016, and those cells' mean density is 7.771 g/cm³."]}, "run_times": ["melt and quench on the learned potential PET-MAD-S 1.6 (with VASP's single points, to correct its pressure), 6 runs (97 to 102 atoms): 5,706 to 13,636 s each on 4 vCPUs (AMD EPYC).", "r²SCAN+rVV10 relaxation in VASP, 6 runs (97 to 102 atoms): 1,347 to 7,516 s each on 16 vCPUs (AMD EPYC, Intel Xeon).", "r²SCAN response to a field in VASP, 4 runs (97 to 102 atoms): 2,618 to 8,633 s each on 16 vCPUs (AMD EPYC).", "r²SCAN+rVV10 force constants in VASP, 4 runs (97 to 102 atoms): 905 to 1,651 s each on 16 vCPUs (AMD EPYC, Intel Xeon).", "r²SCAN+rVV10 elastic constants in VASP, 6 runs (97 to 102 atoms): 2,325 to 12,200 s each on 16 vCPUs (AMD EPYC, Intel Xeon).", "HSE06 levels in VASP, 4 runs (97 to 102 atoms): 345 to 532 s each on 16 vCPUs (AMD EPYC, Intel Xeon).", "r²SCAN optical spectrum in VASP, 4 runs (97 to 102 atoms): 825 to 1,436 s each on 16 vCPUs (AMD EPYC, Intel Xeon)."]}